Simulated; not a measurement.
{"formula": "BaZn2Si2O7", "space_group": "Cmcm", "property": "Raman spectrum", "method": {"name": "harmonic modes at Γ, from force constants, Born charges and Raman tensors by perturbation theory in r²SCAN, with Placzek's formula for a powder's areas at 532 nm and 300 K, off resonance", "program": "The DFT code, with our own scripts for the modes, their symmetries and their areas", "known_error": "In our tests on 40 insulators, half of 110 measured Raman lines were met within 1.4%, and nine in ten within 7%; the line of largest area was the one that is measured strongest in 8 of 10 crystals (whose spectra we took from memory), and no efficiency was set against a measured one."}, "notes": ["Strongest means of largest area. Widths aren't calculated, and a narrow line may stand taller.", "Only a few kinds of bond are examined in naming a mode's motion, so it may also stretch others.", "The remaining notes are on the crystal's structure and ground state.", "The gap in r²SCAN is typically 20 to 30% too narrow, by our tests."], "caution": "Some of these results are doubtful; see the notes after them.", "structure": {"cell": {"a": 12.96, "b": 7.838, "c": 6.625}, "sites": [["Ba", "4c", 0, 0.2335, 0.25], ["Zn", "8e", 0.2747, 0, 0], ["Si", "8g", 0.1187, 0.7962, 0.25], ["O", "4c", 0, 0.881, 0.25], ["O", "8g", 0.1929, 0.9663, 0.25], ["O", "16h", 0.1317, 0.3104, 0.5445]], "relaxed_in": "r²SCAN", "starting_structure": "a calculated one from the Materials Project"}, "values": {"lines_allowed_by_symmetry": 36, "strongest_line_cm-1": 957, "strongest_line_percent_of_area": 22, "strongest_line_efficiency_1e-9_per_cm_per_sr": 20, "total_efficiency_1e-9_per_cm_per_sr": 92, "lines": [{"frequency_cm-1": 62, "symmetry": "B1g", "area_percent_of_strongest": "<1", "kinetic_energy_and_motion": "Ba 76%"}, {"frequency_cm-1": 64, "symmetry": "B3g", "area_percent_of_strongest": 24, "kinetic_energy_and_motion": "Ba 71%, O 17%"}, {"frequency_cm-1": 75, "symmetry": "Ag", "area_percent_of_strongest": 6, "kinetic_energy_and_motion": "Ba 97%"}, {"frequency_cm-1": 77, "symmetry": "B2g", "area_percent_of_strongest": 3, "kinetic_energy_and_motion": "Zn 64%, O 36%"}, {"frequency_cm-1": 95, "symmetry": "B1g", "area_percent_of_strongest": "<1", "kinetic_energy_and_motion": "O 70%, Si 17%; turns Si₂O₇ groups"}, {"frequency_cm-1": 116, "symmetry": "B3g", "area_percent_of_strongest": "<1", "kinetic_energy_and_motion": "O 53%, Zn 39%"}, {"frequency_cm-1": 122, "symmetry": "Ag", "area_percent_of_strongest": 4, "kinetic_energy_and_motion": "Zn 71%, O 21%"}, {"frequency_cm-1": 141, "symmetry": "B2g", "area_percent_of_strongest": 10, "kinetic_energy_and_motion": "Zn 81%, O 19%"}, {"frequency_cm-1": 147, "symmetry": "B1g", "area_percent_of_strongest": 2, "kinetic_energy_and_motion": "Zn 40%, Ba 23%, Si 19%"}, {"frequency_cm-1": 169, "symmetry": "B3g", "area_percent_of_strongest": 4, "kinetic_energy_and_motion": "Zn 37%, O 33%, Ba 24%"}, {"frequency_cm-1": 184, "symmetry": "B2g", "area_percent_of_strongest": 17, "kinetic_energy_and_motion": "O 58%, Zn 27%, Si 16%; bends Si₂O₇ groups"}, {"frequency_cm-1": 186, "symmetry": "B1g", "area_percent_of_strongest": "<1", "kinetic_energy_and_motion": "Zn 76%, O 23%"}, {"frequency_cm-1": 200, "symmetry": "Ag", "area_percent_of_strongest": 33, "kinetic_energy_and_motion": "O 79%, Si 20%; shifts Si₂O₇ groups"}, {"frequency_cm-1": 270, "symmetry": "B3g", "area_percent_of_strongest": "<1", "kinetic_energy_and_motion": "O 89%"}, {"frequency_cm-1": 271, "symmetry": "B1g", "area_percent_of_strongest": 6, "kinetic_energy_and_motion": "O 43%, Zn 39%, Si 19%"}, {"frequency_cm-1": 287, "symmetry": "B2g", "area_percent_of_strongest": 31, "kinetic_energy_and_motion": "O 70%, Si 18%; turns Si₂O₇ groups"}, {"frequency_cm-1": 297, "symmetry": "B3g", "area_percent_of_strongest": 2, "kinetic_energy_and_motion": "O 75%, Zn 16%; bends Si₂O₇ groups"}, {"frequency_cm-1": 313, "symmetry": "Ag", "area_percent_of_strongest": 38, "kinetic_energy_and_motion": "O 67%, Si 21%; bends Si₂O₇ groups"}, {"frequency_cm-1": 335, "symmetry": "Ag", "area_percent_of_strongest": 2, "kinetic_energy_and_motion": "O 83%; bends Si₂O₇ groups"}, {"frequency_cm-1": 407, "symmetry": "B1g", "area_percent_of_strongest": 2, "kinetic_energy_and_motion": "O 76%; bends Si₂O₇ groups"}, {"frequency_cm-1": 445, "symmetry": "B2g", "area_percent_of_strongest": 7, "kinetic_energy_and_motion": "O 86%; bends Si₂O₇ groups"}, {"frequency_cm-1": 447, "symmetry": "B1g", "area_percent_of_strongest": "<1", "kinetic_energy_and_motion": "O 52%, Si 36%; bends Si₂O₇ groups"}, {"frequency_cm-1": 479, "symmetry": "Ag", "area_percent_of_strongest": 32, "kinetic_energy_and_motion": "O 76%, Si 24%; bends Si₂O₇ groups"}, {"frequency_cm-1": 495, "symmetry": "B1g", "area_percent_of_strongest": 2, "kinetic_energy_and_motion": "O 77%, Si 22%; bends Si₂O₇ groups"}, {"frequency_cm-1": 511, "symmetry": "B3g", "area_percent_of_strongest": 3, "kinetic_energy_and_motion": "O 91%; bends Si₂O₇ groups"}, {"frequency_cm-1": 544, "symmetry": "B2g", "area_percent_of_strongest": 8, "kinetic_energy_and_motion": "O 77%, Si 16%; bends Si₂O₇ groups"}, {"frequency_cm-1": 549, "symmetry": "Ag", "area_percent_of_strongest": 17, "kinetic_energy_and_motion": "O 83%; bends Si₂O₇ groups"}, {"frequency_cm-1": 594, "symmetry": "B3g", "area_percent_of_strongest": 1, "kinetic_energy_and_motion": "O 85%; bends Si₂O₇ groups"}, {"frequency_cm-1": 667, "symmetry": "Ag", "area_percent_of_strongest": 67, "kinetic_energy_and_motion": "O 54%, Si 46%; stretches Si–O symmetrically"}, {"frequency_cm-1": 834, "symmetry": "B1g", "area_percent_of_strongest": "<1", "kinetic_energy_and_motion": "O 81%, Si 19%; stretches Si–O"}, {"frequency_cm-1": 886, "symmetry": "Ag", "area_percent_of_strongest": 25, "kinetic_energy_and_motion": "O 63%, Si 36%; stretches Si–O"}, {"frequency_cm-1": 925, "symmetry": "B1g", "area_percent_of_strongest": 4, "kinetic_energy_and_motion": "O 70%, Si 30%; stretches Si–O antisymmetrically"}, {"frequency_cm-1": 938, "symmetry": "B1g", "area_percent_of_strongest": "<1", "kinetic_energy_and_motion": "O 81%, Si 19%; stretches Si–O antisymmetrically"}, {"frequency_cm-1": 957, "symmetry": "Ag", "area_percent_of_strongest": 100, "kinetic_energy_and_motion": "O 71%, Si 29%; stretches Si–O"}, {"frequency_cm-1": 986, "symmetry": "B2g", "area_percent_of_strongest": 7, "kinetic_energy_and_motion": "O 55%, Si 45%; stretches Si–O antisymmetrically"}, {"frequency_cm-1": 1028, "symmetry": "B3g", "area_percent_of_strongest": 2, "kinetic_energy_and_motion": "O 56%, Si 44%; stretches Si–O antisymmetrically"}], "optical_modes_by_where_symmetry_allows_them": {"Raman": "10Ag + 11B1g + 7B2g + 8B3g", "infrared": "8B1u + 10B2u + 9B3u", "neither Raman nor infrared": "6Au"}, "mean_electronic_permittivity": 2.88}, "ground_state": {"method": "r²SCAN", "program": "dft", "energy_above_hull_meV_per_atom": 0, "magnetic_order": "none"}, "notes_on_the_results": {"notes": ["The line at 667 cm⁻¹ is 67% as strong as the strongest, so the calculation's error could make them change places.", "In the vibration at 957 cm⁻¹, with the largest move of an atom taken as 0.1 Å, the first-order changes of length include −0.05 to +0.13 Å for Si–O (1.61 to 1.68 Å long, and changing most at 1.61), −0.07 to −0.01 Å for Zn–O (1.94 to 1.98 Å long, and changing most at 1.94) and −0.03 to +0.01 Å for Ba–O (2.66 to 2.76 Å long, and changing most at 2.66).", "For the three strongest lines, the sites with at least 15% of the kinetic energy are: O3 (70%) and Si (29%) in the Ag line at 957 cm⁻¹; Si (46%), O1 (29%) and O3 (20%) in the Ag line at 667 cm⁻¹; O1 (34%), O3 (25%) and Si (21%) in the Ag line at 313 cm⁻¹. An element's sites are numbered in the structure's order.", "A separate calculation of its harmonic spectrum, by frozen waves, found no imaginary mode at its own wavevectors.", "The remaining notes are on the crystal's structure and ground state.", "The crystal's relaxation began in space group Cmc2_1 with 24 atoms in the primitive cell, and ended within 0.03 Å of the higher symmetry of space group Cmcm."]}, "run_times": {"this_property": ["r²SCAN DFPT Γ-point phonons, permittivity and Born charges with their ground state (24 atoms, 36 k-points, further k-points of its own for the field's response): 44 s on 16 vCPUs (AMD EPYC).", "r²SCAN DFPT Raman tensors and χ⁽²⁾ with their ground state (24 atoms, 12 k-points, 36-point k-mesh for the density and further k-points of its own for the field's response): 51 s on 16 vCPUs (AMD EPYC).", "Together these used 25 vCPU-minutes."]}}